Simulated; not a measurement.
{"formula": "NaEu2Te3", "space_group": "C2/c", "property": "Mössbauer parameters", "of": {"nucleus": "151Eu"}, "method": {"name": "r²SCAN+rVV10", "program": "dft", "known_error": "In our tests its isomer shifts missed 26 measured ones by 1.3 mm/s on average, of a range of 14."}, "notes": ["The parameters are for atoms at rest. Velocities are for the γ ray of 21.54 keV. The coupling is eQVzz, for the ground level's tabulated quadrupole moment Q of +903 mb (Stone, IAEA, INDC(NDS)-0833, 2021). A site's number counts its element's sites in the structure's order.", "The isomer shift is against EuF₃, from the density at the nucleus by a straight line that is fitted to the measured shifts of 26 sites. It spreads the shifts of Eu(II) about half as widely again as they are measured. For Eu(III) it has held only in oxides and a fluoride. Beside Cl and Br, r²SCAN left that ion partly divalent, and its shift 4 mm/s too low. We haven't compared this nucleus's calculated couplings with measured ones.", "Spin–orbit coupling is left out, which can move the gradients at and beside Eu and Te. In our tests it moved some heavy elements' by next to nothing, and Bi's in Bi₂Se₃ by over half.", "The gradients are those of the magnetic state, whose order, uneven filling of the orbitals or slight distortion can give a site a gradient or an asymmetry that the structure's symmetry forbids.", "In a metal, Eu that is really trivalent or of intermediate valence can come out too nearly divalent, with a shift that is several mm/s too low.", "The remaining notes are on the crystal's structure and ground state.", "r²SCAN can make the volume of a compound of divalent Eu 5% too small."], "caution": "The crystal's structure or ground state is in some doubt; see the notes after the results.", "structure": {"cell": {"a": 7.858, "b": 13.649, "c": 7.883, "beta": 109.69}, "sites": [["Na", "4e", 0, 0.5829, 0.25], ["Eu", "4e", 0, 0.2523, 0.25], ["Eu", "4e", 0, 0.9159, 0.25], ["Te", "4c", 0.25, 0.25, 0], ["Te", "8f", 0.2428, 0.0849, 0.5001]], "relaxed_in": "r²SCAN+rVV10", "starting_structure": "a guess, made by putting other elements into another crystal's structure, and relaxing or resizing it with learned potentials"}, "values": {"sites": {"Eu1": {"isomer_shift_mm_per_s": -7.6, "quadrupole_coupling_mm_per_s": -0.94, "Vzz_1e21_V_per_m2": -0.75, "asymmetry": 0.58, "Vzz_axis": "at 44° to its shortest bond (to Te)"}, "Eu2": {"isomer_shift_mm_per_s": -7.3, "quadrupole_coupling_mm_per_s": 1.09, "Vzz_1e21_V_per_m2": 0.87, "asymmetry": 0.57, "Vzz_axis": "towards a neighbouring Te"}}, "mean_isomer_shift_mm_per_s": -7.5}, "ground_state": {"method": "r²SCAN+rVV10", "program": "dft", "energy_above_hull_meV_per_atom": 5, "magnetic_order": "ferromagnetic"}, "notes_on_the_results": {"notes": ["At Eu2, a coarser mesh of k-points changes the quadrupole coupling by 0.07 mm/s.", "No hyperfine field is given, since in our tests at Eu and Gd its contact part was 3 to 8 times the whole measured field.", "The remaining notes are on the crystal's structure and ground state.", "r²SCAN puts europium's filled 4f states too high, which often closes a gap, and then makes its magnetic order unreliable. In that functional the crystal's electrons nearly fill whole bands, so the real one may well be a semiconductor.", "Spin–orbit coupling takes the ground state's density of states at the Fermi level from 1.02 to 1.40 per eV per atom. So large a change may come from a sharp peak, and is then unreliable.", "r²SCAN+rVV10 can choose the wrong magnetic order in a metal."]}, "run_times": {"this_property": ["r²SCAN+rVV10 single point with electric field gradients, 2 runs (12 atoms, spin-polarised): 6.9 min (294 k-points) and 11 min (8×8×8 k-mesh) on 16 vCPUs (Intel Xeon)."]}}